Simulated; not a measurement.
{"formula": "AuNpCl6", "space_group": "P-1", "property": "refractive index and optical absorption", "method": {"name": "r²SCAN+rVV10 by independent particles, moved to HSE06's gap, without excitons, local fields, phonons or spin–orbit coupling", "program": "dft", "known_error": "We have no test on magnets, and in our tests on 54 other crystals with direct gaps over 1.2 eV, it missed the refractive index measured below the gap by 3% on average."}, "notes": ["Spin–orbit coupling, which is left out, splits a partly filled f shell, and may change the gap and this spectrum markedly.", "The onsets share the error of HSE06's gap. We have no test on such magnets, and in our tests on four magnetic dioxides of actinides HSE06 missed the measured gap by 0.3 eV on average.", "The remaining notes are on the crystal's structure and ground state.", "A partly filled 5f shell has several states in r²SCAN, and a calculation can end in one that is up to 0.1 eV per atom above the lowest, with another gap and another ranking of the magnetic orders.", "The ground state's moments on neptunium are the spins alone, without the orbital moments that spin–orbit coupling brings. The real moments on neptunium, and their order, may be quite different, or they may vanish.", "r²SCAN puts the filled 5f levels of neptunium too high and the empty ones too low, so the real gap may be much wider than r²SCAN's, as it was by 1.5 to 2 eV in our tests of three dioxides.", "With spin–orbit coupling a gap in r²SCAN+rVV10 is usually too narrow, so it needn't be nearer the real one than the gap without.", "r²SCAN+rVV10 can choose the wrong magnetic order, or give one to a crystal that really has none."], "caution": "The crystal's structure or ground state is in some doubt; see the notes after the results.", "values": {"refractive_index_at_long_wavelengths": 2.11, "electronic_permittivity": 4.44, "refractive_index_at_589_nm": 2.37, "refractive_index_at_589_nm_by_polarisation": {"at 59° from c": 2.18, "at 30° from a": 2.25, "at 50° from c": 2.65}, "birefringence_at_long_wavelengths": 0.244, "birefringence_at_589_nm": 0.477, "abbe_number": null, "onset_of_direct_absorption_at_1_per_μm_eV": 1.98, "onset_above_band_gap_eV": 0.06, "onset_of_direct_absorption_at_10_per_μm_eV": 2.59, "direct_absorption_at_589_nm_per_μm": 2.5, "efficiency_of_an_ideal_solar_cell_0.5_μm_thick_by_direct_absorption_percent": 22.2}, "structure": {"cell": {"a": 6.206, "b": 6.454, "c": 8.018, "alpha": 87.76, "beta": 129.12, "gamma": 113.1}, "sites": [["Au", "1a", 0, 0, 0], ["Np", "1e", 0.5, 0.5, 0], ["Cl", "2i", -0.0725, 0.1236, 0.7043], ["Cl", "2i", 0.24, 0.7318, 0.7722], ["Cl", "2i", 0.4286, 0.5828, 0.2562]], "relaxed_in": "r²SCAN+rVV10", "starting_structure": "a calculated one from the Alexandria database"}, "ground_state": {"method": "r²SCAN+rVV10", "program": "dft", "energy_above_hull_meV_per_atom": 77, "magnetic_order": "antiferromagnetic"}, "notes_on_the_results": {"notes": ["Every transition is moved up by 0.91 eV, which makes the least direct gap 1.95 eV, as in HSE06. The band gap in HSE06 is 1.93 eV, and without phonons nothing is absorbed between the two.", "The transition across r²SCAN+rVV10's least direct gap is forbidden or nearly so: its Kane energy 2|p|²/m is under 0.01 eV. No transition at that point up to 3.0 eV higher has a mean Kane energy of 1 eV.", "Some polarisation reaches 1 per μm at 1.97 eV, and at 2.27 eV all of them do, a spread of 0.30 eV. The first polarisation lies at 5° from a and the last nearly perpendicular to the ab plane, 90° apart.", "Up to 9 eV, the mean ε₂, smoothed by 0.1 eV, has peaks of 2.2 at 3.6 eV, 2.1 at 4.3 eV, 3.1 at 5.5 eV and 4.7 at 8.4 eV.", "Light of 589 nm lies above the direct gap, so the index there is the real part of a complex one, which we haven't tested and which can change fast with the wavelength. The mean index doesn't rise from 656 nm to 486, where it is 2.32 and 2.31, so it has no Abbe number.", "Sunlight (AM1.5G) offers 16.3 mA/cm² above the band gap of 1.93 eV, of which a film 500 nm thick on a mirror, with no reflection at its front, absorbs 14.8. With only the radiative loss of a perfect absorber with that gap, a film's efficiency would be 22.2%.", "In a magnet one shift for all transitions is crude, and those within an ion's own shell, which colour many such crystals, are missing. Local fields would lower the index and the absorption most for light polarised perpendicular to its chains. With Np, spin–orbit coupling could lower the edge by anything from almost nothing to about 1.2 eV, and no value from this spectrum is corrected for that. If p, d or f levels of Au and Np form a band edge, spin–orbit coupling mixes them, which can brighten a weak or forbidden transition, though not one that parity forbids, and can shrink the spread between polarisations. r²SCAN+rVV10 misplaces the f levels of Np, so the transitions from or to them are unreliable.", "The remaining notes are on the crystal's structure and ground state.", "The crystal's relaxation moved far from the starting structure."]}, "run_times": {"this_property": ["HSE06 single point with band energies, 2 runs (16 atoms, 18 k-points, bands at 8 k-points, spin-polarised): 10 to 12 min each on 16 vCPUs (AMD EPYC).", "PBEsol+U single point, 2 runs (16 atoms, 12 k-points, spin-polarised): 21 s to 5.3 min each on 4 vCPUs (Intel Xeon).", "PBEsol+U search for the lowest filling of the orbitals (16 atoms, 12 k-points, spin-polarised, light settings): 6.5 min on 4 vCPUs (Intel Xeon).", "r²SCAN+rVV10 single point with independent-particle optics, 2 runs (16 atoms, 108 k-points, spin-polarised): 2.5 min (1 k-point for the optics, 49 empty bands) and 26 min (103 empty bands, k·p interpolation between the k-points) on 16 vCPUs (Intel Xeon).", "Together these used 14 vCPU-hours."]}}